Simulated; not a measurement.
{"formula": "La4AgAuN", "space_group": "Cmcm", "property": "Bader charges", "method": {"name": "r²SCAN, with Bader's analysis of the density", "program": "our DFT code", "known_error": "In our tests on over 100 crystals, our DFT code's and VASP's mean charges of an element differed by 0.01 e in the median, and by about 0.3 e at most, in perchlorates, where our DFT code's match a calculation with all the electrons."}, "notes": ["Sites are numbered by element in the order of the structure's list, and are given only where an element's atoms differ by 0.05 e or more.", "A Bader charge is not an oxidation state: in a salt it's usually smaller, and in an alloy it also counts how the atoms share the space.", "Our own script averages the atoms' charges, and gives any maximum of the density on a bond between two like atoms of a non-metal or metalloid to those atoms.", "Electrons between the atoms, as in an electride, count as an atom's unless the density has a maximum there.", "The values leave out spin–orbit coupling."], "values": {"mean_charges_e": {"La": 1.38, "Ag": -1.71, "Au": -1.98, "N": -1.82}, "charges_of_unlike_sites_e": {"La1": 1.34, "La2": 1.34, "La3": 1.41}, "mean_basin_volumes_Å3": {"La": 25.4, "Ag": 38.2, "Au": 39.9, "N": 15.1}}, "structure": {"cell": {"a": 7.212, "b": 14.986, "c": 7.213}, "sites": [["La", "4c", 0, 0.0713, 0.25], ["La", "4c", 0, 0.4237, 0.25], ["La", "8d", 0.25, 0.25, 0], ["Ag", "4c", 0, 0.6213, 0.25], ["Au", "4c", 0, 0.8759, 0.25], ["N", "4c", 0, 0.2535, 0.25]], "relaxed_in": "r²SCAN", "starting_structure": "a calculated one from the Alexandria database"}, "ground_state": {"method": "r²SCAN", "program": "our DFT code", "energy_above_hull_meV_per_atom": 67, "magnetic_order": "none"}, "run_times": {"this_property": ["Our DFT code, r²SCAN single point with Bader charges (14 atoms, 300 k-points): 26 s on 16 vCPUs (Intel Xeon)."]}}